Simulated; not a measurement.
{"formula": "Zr4SnC2P", "space_group": "P-6m2", "property": "Mössbauer parameters", "of": {"nucleus": "119Sn"}, "method": {"name": "r²SCAN", "program": "dft", "known_error": "In our tests its isomer shifts missed 27 measured ones by 0.12 mm/s on average, and its splittings were typically a quarter off, and too large for tin(II)."}, "notes": ["The parameters are for atoms at rest. Velocities are for the γ ray of 23.87 keV. The splitting has the sign of eQVzz, for the excited level's tabulated quadrupole moment Q of −132 mb (Stone, IAEA, INDC(NDS)-0833, 2021).", "The isomer shift is against CaSnO₃ or SnO₂, from the density at the nucleus by a straight line that is fitted to the measured shifts of 27 sites. How well it ranks similar crystals hasn't been tested.", "Spin–orbit coupling is left out, which can move the gradients at and beside Sn. In our tests it moved some heavy elements' by next to nothing, and Bi's in Bi₂Se₃ by over half."], "values": {"sites": {"Sn": {"isomer_shift_mm_per_s": 2.08, "quadrupole_splitting_mm_per_s": 2.74, "Vzz_1e21_V_per_m2": -33.1, "asymmetry": 0, "Vzz_axis": "along c"}}}, "structure": {"cell": {"a": 3.424, "c": 13.387}, "sites": [["Zr", "2g", 0, 0, 0.3672], ["Zr", "2h", "1/3", "2/3", 0.1793], ["Sn", "1a", 0, 0, 0], ["C", "2i", "2/3", "1/3", 0.2702], ["P", "1d", "1/3", "2/3", 0.5]], "relaxed_in": "r²SCAN", "starting_structure": "a calculated one from the Open Quantum Materials Database"}, "ground_state": {"method": "r²SCAN", "program": "dft", "energy_above_hull_meV_per_atom": 33, "magnetic_order": "none"}, "notes_on_the_results": {"notes": ["By Löwdin's projections, Sn's valence shell holds 1.46 s and 2.86 p electrons, of which the p orbital along the axis of Vzz holds 1.23 electrons, and the two across it 0.81 each on average. These counts move charge from anions to cations, so they compare only between sites with like neighbours, and to about 0.03 electron. In our tests such counts followed large changes of a gradient, but not always those of about 10%. In a few test crystals an s electron was worth about +3.6 mm/s of shift, and a p electron −0.4."]}, "run_times": {"this_property": ["r²SCAN single point with electric field gradients (8 atoms, 3,456 k-points): 14 s on 16 vCPUs (AMD EPYC).", "r²SCAN single point with electric field gradients (8 atoms, 1,805 k-points): 24 s on 4 vCPUs (AMD EPYC).", "r²SCAN single point (8 atoms, 900 k-points): 24 s on 4 vCPUs (AMD EPYC).", "Together these used 6.9 vCPU-minutes."]}}